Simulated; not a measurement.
{"formula": "Cs4Na2BiSb", "space_group": "P-6m2", "property": "refractive index and optical absorption", "method": {"name": "r²SCAN+rVV10 by independent particles, moved to HSE06's gap, without excitons, local fields, phonons or spin–orbit coupling", "program": "dft", "known_error": "In our test on PbTe, whose gap spin–orbit coupling nearly closes, this method falsely made it a solar cell of 28% efficiency."}, "notes": ["If p, d or f levels of Bi and Sb form a band edge, spin–orbit coupling mixes them, which can brighten a weak or forbidden transition, though not one that parity forbids, and can shrink the spread between polarisations.", "The onsets share the error of HSE06's gap. In our tests on 56 compounds of Tl, Pb or Bi, HSE06 without spin–orbit coupling missed the measured gap by 0.5 eV on average, and was usually too wide.", "The remaining notes are on the crystal's structure and ground state.", "The ground state's two gaps alone don't show whether spin–orbit coupling has inverted the bands.", "Without spin–orbit coupling, the gap in r²SCAN+rVV10 of a compound of Pb, Bi or Po can be far wider than the real one, as it is in PbTe and Bi₂Te₃.", "With spin–orbit coupling a gap in r²SCAN+rVV10 is usually too narrow, unless the bands are inverted, so it needn't be nearer the real one than the gap without."], "caution": "Some of these results are doubtful; see the notes after them.", "values": {"refractive_index_at_long_wavelengths": 2.7, "electronic_permittivity": 7.27, "refractive_index_at_589_nm": 3.12, "refractive_index_at_589_nm_by_polarisation": {"across c": 3.03, "along c": 3.34}, "birefringence_at_long_wavelengths": 0.126, "birefringence_at_589_nm": 0.303, "abbe_number": null, "onset_of_direct_absorption_at_1_per_μm_eV": 1.12, "onset_above_band_gap_eV": 0.32, "onset_of_direct_absorption_at_10_per_μm_eV": 1.74, "direct_absorption_at_589_nm_per_μm": 30, "efficiency_of_an_ideal_solar_cell_0.5_μm_thick_by_direct_absorption_percent": 21.2}, "structure": {"cell": {"a": 5.81, "c": 12.424}, "sites": [["Cs", "2g", 0, 0, 0.3378], ["Cs", "2h", "1/3", "2/3", 0.1665], ["Na", "1e", "2/3", "1/3", 0], ["Na", "1f", "2/3", "1/3", 0.5], ["Bi", "1a", 0, 0, 0], ["Sb", "1d", "1/3", "2/3", 0.5]], "relaxed_in": "r²SCAN+rVV10", "starting_structure": "a calculated one from the Open Quantum Materials Database"}, "ground_state": {"method": "r²SCAN+rVV10", "program": "dft", "energy_above_hull_meV_per_atom": 1, "magnetic_order": "none"}, "notes_on_the_results": {"notes": ["Spin–orbit coupling takes much of HSE06's gap, so this spectrum, which lacks it, may be far from the real one.", "Every transition is moved up by 0.16 eV, which makes the least direct gap 0.80 eV, as in HSE06. That is also its band gap.", "The transition across r²SCAN+rVV10's least direct gap, at Γ, is weak: its Kane energy 2|p|²/m is 0.27 eV, as a mean over polarisations (0.41 across c and 0.00 along c). That is summed over the 2 transitions within about 0.03 eV of the lowest. The first transition at that point whose mean Kane energy is 1 eV or more lies 0.30 eV higher.", "Direct absorption that is under 1 per μm, but can still matter in a thick piece, begins at the least direct gap of 0.80 eV.", "Some polarisation reaches 1 per μm at 1.10 eV, and at 1.21 eV all of them do, a spread of 0.11 eV. By axis, it is first reached at 1.10 eV across c and 1.21 eV along c.", "Up to 8 eV, the mean ε₂, smoothed by 0.1 eV, has peaks of 9.0 at 2.2 eV, 8.4 at 3.1 eV, 8.3 at 3.9 eV and 2.1 at 6.0 eV.", "Light of 589 nm lies above the direct gap, so the index there is the real part of a complex one, which we haven't tested and which can change fast with the wavelength. The mean index doesn't rise from 656 nm to 486, where it is 3.36 and 2.54, so it has no Abbe number.", "Sunlight (AM1.5G) offers 54.5 mA/cm² above the band gap of 0.80 eV, of which a film 500 nm thick on a mirror, with no reflection at its front, absorbs 45.1. With only the radiative loss of a perfect absorber with that gap, a film's efficiency would be 21.2%.", "Spin–orbit coupling, which is left out, narrows the least direct gap by 0.44 eV, and may move the onsets by as much. A solar cell's efficiency could be far from this one.", "Spin–orbit coupling may invert these bands, which would make this spectrum's edge false."]}, "run_times": {"this_property": ["HSE06 single point with band energies (8 atoms, 75 k-points, bands at 5 k-points): 61 s on 16 vCPUs (Intel Xeon).", "r²SCAN+rVV10 single point with independent-particle optics (8 atoms, 108 k-points, 102 bands, k·p interpolation between the k-points): 91 s on 4 vCPUs (Intel Xeon).", "r²SCAN+rVV10 single point with independent-particle optics (8 atoms, 108 k-points, 1 k-point for the optics, 16 empty bands): 46 s on 4 vCPUs (Intel Xeon).", "Together these used 25 vCPU-minutes."]}}